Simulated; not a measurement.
{"formula": "TcPoF6", "space_group": "C2/m", "property": "band gap", "method": {"name": "HSE06, without phonons or spin–orbit coupling", "program": "dft", "known_error": "In our one test on a magnet of a 4d or 5d metal HSE06's gap was about 2 eV wider than the measured one, and in 44 magnetic insulators of 3d metals it missed by 0.7 eV on average."}, "notes": ["Whether the gap is direct is judged in the zone of the magnetic cell, which is twice as large as the crystal's primitive cell and folds its bands.", "Spin–orbit coupling, which is left out, may change this gap.", "The remaining notes are on the crystal's structure and ground state.", "Nearly all the compounds of Po from which the hull is built are copies of like elements' compounds, so a missing competing phase is likelier than usual.", "r²SCAN+rVV10 can choose the wrong magnetic order, or give one to a crystal that really has none."], "caution": "The crystal's structure or ground state is in some doubt; see the notes after the results.", "structure": {"cell": {"a": 9.335, "b": 5.697, "c": 4.959, "beta": 109.62}, "sites": [["Tc", "2a", 0, 0, 0], ["Po", "2d", 0, 0.5, 0.5], ["F", "4i", 0.1398, 0, 0.797], ["F", "8j", 0.1067, 0.2492, 0.2659]], "relaxed_in": "r²SCAN+rVV10", "starting_structure": "a guess, made by putting other elements into another crystal's structure, with its cell estimated from like compounds, by learned potentials and a fit to DFT's volumes"}, "values": {"band_gap_eV": 1.92, "gap_type": "indirect", "least_direct_gap_eV": 2.0, "band_gap_with_spin_orbit_eV": null}, "ground_state": {"method": "r²SCAN+rVV10", "program": "dft", "energy_above_hull_meV_per_atom": 130, "band_gap_eV": 1.03, "band_gap_with_spin_orbit_eV": 1.83, "magnetic_order": "antiferromagnetic"}, "notes_on_the_results": {"notes": ["HSE06 with spin–orbit coupling isn't set up here for magnets. The change that the coupling makes in r²SCAN+rVV10 would leave a gap of 2.73 eV, but what it does to this partly filled shell there needn't hold in HSE06.", "The remaining notes are on the crystal's structure and ground state.", "The crystal's relaxation moved far from the starting structure."]}, "run_times": {"this_property": ["HSE06 single point with band energies (16 atoms, 36 k-points, bands at 4 k-points, spin-polarised): 44 s on 16 vCPUs (AMD EPYC)."]}}